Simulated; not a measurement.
{"material": "amorphous B₅₂Si₄₈ oxynitride with 41% N", "family": "silicate glasses and oxynitrides", "design": {"base": "Si", "second": "B", "second_percent": 52, "third": null, "third_percent": 0, "fourth": null, "fourth_percent": 0, "nitrogen": 41}, "nominal_atomic_percent": {"B": 21.28, "N": 24.22, "O": 34.86, "Si": 19.64}, "method": "One cell of this glass, which learned potentials quenched from the melt and DFT then relaxed. One cell's values scatter about the glass's. Springs kept the hot anions from pairing. So fast a quench leaves more disorder than a real glass has, and the composition may really crystallise or unmix. VASP then calculated the cells in r²SCAN+rVV10 at one k-point, without spin. A cell counts as relaxed if no force is over 0.15 eV/Å. A learned potential proposes how the ions follow a strain or a field, and directions in which it slides are pinned. That can leave one cell's modulus a fifth too high. The moduli are Voigt's averages, an upper bound. Neighbours are counted within 1.32 times the cation's usual distance to its three nearest anions, and their means are over the cations. The mean bond length averages each kind of bond's median. The formation energy is from the elements' crystals and molecules, whose runs had their own cutoff and k-meshes, with no correction. The electrons' responses are plain r²SCAN's. The spectrum is of independent electrons on a finer mesh, with the empty bands raised by HSE06's shift. Tauc's line is fitted where α is 30,000 to 200,000 per cm, and no gap is given where it ends well below the cells' lowest transitions. The index is at 633 nm, from ε∞ in a finite field, with that spectrum's dispersion.", "check_against_measurements": {"summary": "Against measurements on dense films and bulk glasses of oxides and oxynitrides, this method's mean error, and its root-mean-square error in a change, were: density 1% low and 5% (45 cases); Young's modulus 18% low and 21% (29 cases); index 1% high and 3% (34 cases); dielectric constant κ 3% low and 37% (76 cases); Tauc gap 13% low and 23% (31 cases, and 1 with no value). Over amorphous materials of all sorts, they were 1% high and 2% for 50 bond lengths, and 1% high and 13% for 53 coordination numbers. No formation energy or thermal conductivity was compared.", "properties": {"density": {"bar": "met", "least_change_taken_as_resolved": "12%"}, "Young's modulus": {"bar": "missed, with an error in a change of 21% (23% among films), against a bar of 11% and 64% for predicting no change", "least_change_taken_as_resolved": "26%"}, "refractive index": {"bar": "missed, with an error in a change of 4.1% among films, against a bar of 3.5% and 19% for predicting no change", "least_change_taken_as_resolved": "7%"}, "dielectric constant κ": {"bar": "missed, with an error in a change of 37% (45% among films), against a bar of 15% and 90% for predicting no change", "least_change_taken_as_resolved": "57%"}, "Tauc gap": {"bar": "missed, with an error in a change of 23%, against a bar of 9% and 39% for predicting no change", "least_change_taken_as_resolved": "26%"}, "mean bond length": {"bar": "missed, with an error in a change of 2.7% among films, against a bar of 2% and 22% for predicting no change", "least_change_taken_as_resolved": "4%"}, "mean coordination number": {"bar": "missed, with an error in a change of 13% (15% among films), against a bar of 10% and 69% for predicting no change", "least_change_taken_as_resolved": "17%"}}}, "caution": "Some of these results are doubtful; see the notes after them.", "atoms_in_the_cell": {"B": 20, "N": 24, "O": 34, "Si": 20}, "density_g_per_cm3": 2.246, "youngs_modulus_gpa": 88.313, "mean_coordination": 3.425, "mean_bond_length_angstrom": 1.567, "formation_energy_ev_per_atom": -1.919, "bulk_modulus_gpa": 65.124, "shear_modulus_gpa": 34.66, "failures": [], "structure_from_the_learned_potential": {"cubic_cell_side_angstrom": 10.695, "positions_angstrom": {"B": [[1.792, 0.964, 1.182], [7.87, 2.206, 6.116], [1.854, 4.163, 3.32], [6.611, 4.328, 6.149], [8.934, 4.996, 6.527], [10.668, 8.05, 5.534], [4.725, 2.003, 3.509], [2.896, 2.359, 4.661], [4.199, 7.456, 0.039], [6.577, 1.565, 7.986], [4.804, 9.489, 1.254], [4.284, 4.296, 7.294], [5.359, 6.316, 2.814], [8.168, 4.184, 0.305], [2.921, 5.997, 6.324], [3.405, 9.776, 7.98], [0.21, 7.913, 3.074], [8.737, 5.856, 1.663], [4.392, 4.26, 2.465], [9.627, 8.053, 1.09]], "N": [[1.016, 6.513, 8.895], [8.354, 2.345, 2.996], [5.194, 3.366, 3.217], [2.812, 6.592, 5.205], [7.694, 5.418, 0.666], [10.139, 8.807, 2.182], [9.534, 0.46, 0.783], [5.622, 7.131, 3.754], [7.097, 3.181, 5.371], [1.589, 10.445, 1.643], [5.689, 0.849, 7.064], [5.883, 1.253, 3.833], [6.151, 1.78, 9.4], [3.255, 6.848, 9.863], [2.904, 4.145, 2.223], [3.159, 5.219, 7.471], [5.108, 5.391, 1.828], [6.88, 1.053, 1.299], [10.306, 7.224, 4.179], [8.664, 3.014, 0.16], [5.535, 9.584, 2.472], [4.307, 3.068, 8.087], [1.641, 7.869, 2.823], [3.776, 8.474, 1.008]], "O": [[9.525, 4.821, 5.308], [1.177, 8.829, 5.242], [3.207, 0.446, 7.97], [2.089, 3.433, 4.472], [7.557, 5.119, 6.699], [0.288, 7.013, 6.472], [10.414, 0.634, 3.389], [4.563, 9.192, 7.512], [9.71, 6.68, 1.213], [7.998, 10.431, 3.464], [5.894, 9.413, 5.212], [8.749, 1.337, 5.526], [3.581, 8.991, 4.196], [9.631, 8.977, 6.034], [5.567, 7.147, 10.677], [3.304, 2.031, 5.91], [5.674, 4.572, 9.889], [9.561, 10.109, 8.617], [1.743, 2.159, 0.768], [8.805, 5.307, 2.886], [7.712, 2.142, 7.502], [9.08, 8.584, 10.691], [5.277, 4.59, 6.401], [1.248, 8.427, 0.129], [2.363, 9.044, 8.485], [9.164, 7.591, 8.215], [4.952, 10.35, 0.175], [3.406, 1.648, 3.579], [2.243, 4.306, 10.057], [7.333, 9.369, 7.334], [7.387, 10.256, 9.872], [4.164, 2.81, 0.233], [9.685, 5.085, 7.669], [0.669, 4.817, 3.238]], "Si": [[6.016, 5.644, 0.371], [4.121, 1.565, 7.224], [1.905, 7.859, 9.466], [2.747, 3.49, 0.657], [5.09, 3.07, 9.6], [10.362, 6.559, 7.851], [10.06, 5.578, 3.973], [6.794, 2.749, 3.748], [5.151, 8.714, 3.957], [2.44, 5.565, 9.043], [2.315, 8.008, 4.446], [6.589, 0.172, 2.751], [8.932, 9.041, 7.476], [8.929, 1.001, 3.948], [8.972, 10.099, 10.138], [2.145, 8.737, 1.461], [6.288, 0.52, 10.524], [5.901, 9.843, 6.764], [10.488, 10.433, 2.02], [8.433, 1.802, 1.276]]}}, "structure_relaxed_by_dft": {"cubic_cell_side_angstrom": 10.703, "positions_angstrom": {"B": [[1.824, 0.976, 1.204], [7.876, 2.207, 6.124], [1.848, 4.172, 3.321], [6.608, 4.327, 6.156], [8.936, 5.002, 6.534], [10.675, 8.047, 5.536], [4.729, 2.008, 3.516], [2.885, 2.359, 4.661], [4.199, 7.461, 0.041], [6.577, 1.566, 7.996], [4.817, 9.479, 1.259], [4.279, 4.295, 7.295], [5.392, 6.317, 2.809], [8.166, 4.192, 0.287], [2.92, 5.993, 6.319], [3.402, 9.782, 7.977], [0.206, 7.932, 3.081], [8.737, 5.86, 1.667], [4.397, 4.274, 2.483], [9.632, 8.084, 1.115]], "N": [[1.011, 6.521, 8.904], [8.358, 2.348, 2.994], [5.187, 3.39, 3.256], [2.815, 6.552, 5.176], [7.704, 5.431, 0.656], [10.153, 8.838, 2.2], [9.549, 0.478, 0.784], [5.68, 7.12, 3.758], [7.103, 3.182, 5.385], [1.603, 10.464, 1.659], [5.688, 0.851, 7.069], [5.887, 1.261, 3.817], [6.138, 1.778, 9.407], [3.25, 6.85, 9.878], [2.909, 4.166, 2.234], [3.152, 5.218, 7.474], [5.122, 5.39, 1.824], [6.882, 1.054, 1.299], [10.301, 7.23, 4.17], [8.655, 3.015, 0.148], [5.56, 9.57, 2.472], [4.311, 3.07, 8.091], [1.636, 7.873, 2.829], [3.78, 8.473, 1.018]], "O": [[9.53, 4.832, 5.315], [1.195, 8.806, 5.25], [3.199, 0.447, 7.974], [2.071, 3.429, 4.471], [7.557, 5.128, 6.698], [0.269, 7.005, 6.473], [10.439, 0.657, 3.393], [4.565, 9.2, 7.506], [9.705, 6.71, 1.254], [8.018, 10.453, 3.466], [5.903, 9.423, 5.212], [8.755, 1.338, 5.525], [3.602, 8.962, 4.189], [9.644, 8.986, 6.04], [5.572, 7.16, 10.684], [3.319, 2.031, 5.901], [5.667, 4.579, 9.895], [9.576, 10.115, 8.619], [1.742, 2.174, 0.788], [8.806, 5.285, 2.881], [7.714, 2.136, 7.511], [9.102, 8.611, 0.007], [5.272, 4.588, 6.402], [1.251, 8.446, 0.131], [2.364, 9.04, 8.483], [9.164, 7.596, 8.22], [4.955, 10.351, 0.181], [3.404, 1.653, 3.571], [2.253, 4.3, 10.055], [7.341, 9.382, 7.342], [7.403, 10.28, 9.884], [4.169, 2.816, 0.252], [9.69, 5.082, 7.681], [0.653, 4.814, 3.229]], "Si": [[6.027, 5.656, 0.361], [4.116, 1.569, 7.23], [1.902, 7.866, 9.478], [2.749, 3.506, 0.667], [5.083, 3.074, 9.61], [10.364, 6.557, 7.863], [10.062, 5.578, 3.972], [6.798, 2.76, 3.754], [5.179, 8.701, 3.957], [2.439, 5.572, 9.049], [2.331, 7.985, 4.441], [6.599, 0.166, 2.754], [8.94, 9.049, 7.482], [8.951, 1.015, 3.95], [8.989, 10.124, 10.146], [2.148, 8.745, 1.471], [6.285, 0.523, 10.533], [5.908, 9.857, 6.766], [10.507, 10.462, 2.022], [8.43, 1.813, 1.279]]}}, "notes_on_the_results": {"known_limit": "Over the 6 cells of amorphous B₅₂Si₄₈ oxynitride with 41% N, 17 of the 126 B atoms have only two neighbours. The learned potential's fast quench often leaves such atoms, so boron's coordination here, and the properties that depend on it, needn't be a real glass's."}, "run_times": ["melt and quench on the learned potential PET-MAD-S 1.6 (with VASP's single points, to correct its pressure), 6 runs (98 to 100 atoms): 7,030 to 7,674 s each on 4 vCPUs (AMD EPYC).", "r²SCAN+rVV10 relaxation in VASP, 6 runs (98 to 100 atoms): 192 to 455 s each on 16 vCPUs (AMD EPYC, Intel Xeon).", "r²SCAN response to a field in VASP, 4 runs (98 to 100 atoms): 442 to 980 s each on 16 vCPUs (AMD EPYC, Intel Xeon).", "r²SCAN+rVV10 force constants in VASP, 4 runs (98 to 100 atoms): 464 to 616 s each on 16 vCPUs (AMD EPYC).", "r²SCAN+rVV10 elastic constants in VASP, 6 runs (98 to 100 atoms): 476 to 1,216 s each on 16 vCPUs (AMD EPYC, Intel Xeon).", "HSE06 levels in VASP, 4 runs (98 to 100 atoms): 79 to 143 s each on 16 vCPUs (AMD EPYC, Intel Xeon).", "r²SCAN optical spectrum in VASP, 4 runs (98 to 100 atoms): 254 to 568 s each on 16 vCPUs (AMD EPYC, Intel Xeon)."]}